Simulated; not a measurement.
{"formula": "V2O3F", "space_group": "Amm2", "property": "magnetic ground state among collinear orders", "method": {"name": "r²SCAN+U (U = 1 eV on V)", "program": "dft", "known_error": "On oxides and halides with a U in our tests, it told rightly whether a magnet has a net moment or is an antiferromagnet in 158 of 184, missed measured ordered moments by 0.3 μB on average, and gave an order to 10 of 11 that really have none. Its competing phases and elements may have used any of our builds. Put on one zero, their energies agreed within 0.13 meV per atom in nine of ten, but about one magnetic run in fifty ended in another state."}, "notes": ["The moments are spins alone, and a site's is that within a sphere whose radius is about 0.4 of its atom's shortest bond.", "A label such as V1 counts that element's sites, in the structure's order.", "In our tests on oxides, the gap in r²SCAN with a U missed measured ones by 0.5 eV on average, and was about as often too wide as too narrow."], "caution": "Some of these results are doubtful; see the notes after them.", "values": {"magnetic_order": "ferromagnetic", "kind_of_order_is_decided_in_this_method": true, "net_moment_μB_per_formula_unit": 3.0, "magnetisation_T": 0.55, "site_moments_μB": {"V1": 0.9, "V2": 1.46, "V3": 1.47, "V4": 0.9, "V5": 1.46, "V6": 0.92, "O1": -0.08, "O2": -0.08, "O3": -0.08, "O4": -0.06, "O5": -0.05, "O6": -0.06}, "list_of_orders": [{"order": "parallel spins", "energy_meV_per_magnetic_atom": 0}, {"order": "spins opposed in half of the V2–V5 pairs at 2.95 Å, half of the V3–V5 pairs at 2.96 Å, none of the V2–V6 pairs at 3.39 Å, none of the V3–V4 pairs at 3.41 Å and half of the V4–V5 pairs at 3.41 Å", "energy_meV_per_magnetic_atom": 5.0}, {"order": "spins opposed in all of the V2–V5 pairs at 2.95 Å, none of the V3–V5 pairs at 2.96 Å, all of the V2–V6 pairs at 3.39 Å, none of the V3–V4 pairs at 3.41 Å and none of the V4–V5 pairs at 3.41 Å", "energy_meV_per_magnetic_atom": 6.4}]}, "structure": {"cell": {"a": 14.759, "b": 6.277, "c": 6.903}, "sites": [["V", "2a", 0, 0, 0], ["V", "2b", 0.5, 0, 0.4395], ["V", "4c", 0.1, 0, 0.4453], ["V", "4c", 0.1997, 0, 0.8906], ["V", "4c", 0.3003, 0, 0.4462], ["V", "4c", 0.3995, 0, 0.9973], ["O", "2a", 0, 0, 0.2504], ["O", "4c", 0.1999, 0, 0.6403], ["O", "4c", 0.4002, 0, 0.2495], ["O", "4e", 0.5, 0.1935, 0.9501], ["O", "8f", 0.0999, 0.1929, 0.9454], ["O", "8f", 0.2996, 0.193, 0.9444], ["F", "2a", 0, 0, 0.6387], ["F", "4c", 0.2003, 0, 0.2524], ["F", "4c", 0.3996, 0, 0.6397]], "relaxed_in": "r²SCAN+U (U = 1 eV on V)", "starting_structure": "a calculated one from the Materials Project"}, "ground_state": {"method": "r²SCAN+U", "program": "dft", "energy_above_hull_meV_per_atom": 1}, "notes_on_the_results": {"notes": ["By their coarse meshes of k-points, the list's energies can be several meV off.", "This is the lowest state found from 52 collinear starts. The list's distances and energies, per V, are from rougher runs with fewer k-points, on the structure relaxed from parallel spins. With the two compared states relaxed and with the full k-points, the best other state lies 1.7 meV per V higher. The list leaves out further states, from +10.1 up.", "The electrons with a U may settle in several states, and this is the lowest that a search found in this cell."]}}